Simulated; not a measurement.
{"property": "hyperfine couplings of a paramagnetic defect, as ESR and ENDOR would see them", "host": "β-Ga₂O₃", "formula": "Ga2O3", "defect": "Mo on a site of Ga", "symbol": "Mo_Ga", "charge": 2, "spin_S": "1/2", "lies_on": "site 2 of Ga's 2 kinds (6 O at a mean 2.00 Å in the crystal)", "method": "Every coupling is calculated by DFT, and not measured, in the plane-wave PAW program VASP 6.6.1 (a patched build), with the tensors as in Szász, Hornos, Marsman and Gali (Phys. Rev. B 88, 075202). Each is under its method's name: the screened hybrid HSE06; DD-PBE0, an unscreened hybrid with a share of 1/ε∞ = 0.265 of exact exchange (with ε∞ from r²SCAN in our DFT code); the meta-GGA r²SCAN; or the GGA PBEsol. With less exact exchange a trapped carrier tends to spread further. The cell has 170 sites, on r²SCAN's lattice from our DFT code, with the Γ point alone, a cutoff of 405 eV and the PAW files Ga_d_GW, Mo_sv_GW and O. The starting structure and the spin came from an earlier search over sites, shapes and spins, in r²SCAN and HSE06 in our DFT code. HSE06 relaxed it at that spin, aiming at forces under 0.05 eV/Å. Each method was then made self-consistent at that one structure and spin, from HSE06's orbitals. The contact term includes VASP's perturbative term for the core's polarisation at Mo and O, which VASP finds with a GGA's potential in every method. It leaves out the frozen core's polarisation at Ga. The calculation is scalar-relativistic, with no spin–orbit coupling, and so has no g shift and no orbital term. It has no vibrations either. Nuclear spins, moments and abundances are from EasySpin's table, after Stone (IAEA INDC(NDS)-0658 and 0650).", "lab_check": "For transition-metal guests' own nuclei, the method missed its check against 28 measured couplings: HSE06's median error in a coupling's size was 39%, with 8 within 30%. DD-PBE0's was 39%, r²SCAN's 51% and PBEsol's 48%. Even the 16 d³ and d⁵ ions of V to Fe, which have little orbital moment, were all too small in size in HSE06, by 30 to 57%. The 5 d⁷ and d⁸ ions of Co, Ni and Cu, whose orbital term is left out, were all too large, by 15 to 216%. For nuclei other than transition-metal guests' own, the method passed its check against 73 measured couplings of 45 centres: HSE06's median error in a coupling's size was 7%, with 65 within 30%. DD-PBE0's was 7%, r²SCAN's 10% and PBEsol's 19%. HSE06's median error in 16 measured quadrupole couplings' sizes was 8%, and 58 of 71 centres had the point group of their source's model. Signs weren't checked, and many of the measured values were read from abstracts or from others' tables. Another 8 measured centres have no finished calculation.", "known_error": "In tests in HSE06 on a few centres, the largest coupling of the atom with the most spin changed by up to 7% in a cell twice as large (5 centres, in SiC, AlN, Si₃N₄ and HfO₂), by up to 3% with a higher cutoff and finer grids (9 centres), and by under 1% when relaxed further (10). In the first two of those tests, weaker couplings changed by up to 11% and 6%. All of those were at the Γ point. For five more centres in smaller cells of InGaZnO₄, In₂O₃ and ZnO, three of them at a mean-value point, the higher cutoff and finer grids changed none by over 4%. In narrower gaps the spin reaches further, and the errors are larger: for Se⁺ in Si, in PBEsol, 512 sites on a mesh changed the nearest Si's coupling by about 20%, and a weaker one by over a factor of two. Each PAW file was tested on a few small radicals or free ions, against all-electron X2C in PySCF in the same functional, with the coupling's operator by our own code. Each isotope below has VASP's error in a for the worst test with s-like spin, and for the worst with pure p or d spin, whose a comes from polarisation alone, where there was such a test. Those errors are percentages of the all-electron HSE06 value, and a positive one lies on the side away from zero. With p or d spin, much of r²SCAN's and PBEsol's difference from HSE06 in a is this error in the core's treatment, so b and the atoms' spins compare the functionals more fairly. The field gradients weren't tested in that way. Quadrupole couplings of B, Zn, Ga, Ge and In may be somewhat off. Searching 61 defects again, with three times the random moves, found a lower state at 7 of their 183 stable charges (4%).", "definitions": "Couplings are for H = S·A·I, with the state's whole spin S, and include the sign of the isotope's magnetic moment. The isotropic part a is the contact term. The axial part b is half of the dipolar principal value of largest size, so an axial tensor has a + 2b along its axis and a − b across it. At g = 2, 28.0 MHz splits a line by 1 mT. Vzz is the electric field gradient's principal value of largest size, and η is |Vxx − Vyy|/|Vzz|. In the methods other than HSE06, b and Vzz are from the principal values whose axes lie nearest to HSE06's. An atom's spin is the net spin, in electrons, of all the space that is nearer to it than to any other atom, so a vacancy's is shared among its neighbours. The parts by angular momentum are those within its PAW sphere, which misses much of a diffuse orbital and can take in some of a neighbour's. Places are in Å from the defect's middle. They and the axes are in the Cartesian frame of the primitive cell below. A small v is a vacancy.", "notes": ["Spin lies in the d shell of Mo. Except in high-spin d⁵ and octahedral d³, the missing orbital term can change its couplings by up to a factor of three, or even their sign."], "structure_in_HSE06": {"in_words": "One Mo lies on a 6-fold site of Ga, with 6 O at 1.90 to 2.09 Å.", "atoms_as_element_x_y_z_spin": ["Mo 0.00 0.00 0.00 0.82", "O 0.27 1.49 -1.15 0.04", "O 0.27 -1.49 -1.15 0.04", "O -1.89 0.00 -0.26 -0.01", "O 1.83 0.00 0.59 -0.01", "O -0.19 -1.52 1.41 0.03", "O -0.19 1.52 1.42 0.03"]}, "spin_on_all_atoms_by_element": {"HSE06": {"Ga": 0.04, "Mo": 0.82, "O": 0.14}, "DD-PBE0": {"Ga": 0.04, "Mo": 0.82, "O": 0.14}, "r²SCAN": {"Ga": 0.05, "Mo": 0.81, "O": 0.14}, "PBEsol": {"Ga": 0.06, "Mo": 0.76, "O": 0.18}}, "isotopes": {"⁹⁵Mo": {"I": "5/2", "γ/2π_MHz/T": -2.788, "Q_barn": -0.022, "natural_abundance_percent": 15.92, "tests_on_radicals": {"with pure d spin": {"all_electron_a_in_HSE06_MHz": 182, "VASP's_error_percent": {"HSE06": -7, "r²SCAN": -14, "PBEsol": -7}}}}, "⁶⁹Ga": {"I": "3/2", "γ/2π_MHz/T": 10.248, "Q_barn": 0.171, "natural_abundance_percent": 60.108, "tests_on_radicals": {"with s-like spin": {"all_electron_a_in_HSE06_MHz": 1783, "VASP's_error_percent": {"HSE06": -1, "r²SCAN": -3, "PBEsol": 0}}, "with pure p spin": {"all_electron_a_in_HSE06_MHz": -310, "VASP's_error_percent": {"HSE06": 22, "r²SCAN": 31, "PBEsol": 5}}, "VASP's_error_in_b_in_HSE06_percent": -2}}, "¹⁷O": {"I": "5/2", "γ/2π_MHz/T": -5.774, "Q_barn": -0.0256, "natural_abundance_percent": 0.038, "tests_on_radicals": {"with s-like spin": {"all_electron_a_in_HSE06_MHz": -275, "VASP's_error_percent": {"HSE06": 3, "r²SCAN": 15, "PBEsol": 6}}, "with pure p spin": {"all_electron_a_in_HSE06_MHz": -58.8, "VASP's_error_percent": {"HSE06": 5, "r²SCAN": 69, "PBEsol": 19}}, "VASP's_error_in_b_in_HSE06_percent": 2}}}, "about_the_shells": "No symmetry was imposed on the runs. The approximate point group has those of the crystal's operations that keep the nearby atoms within 0.07 Å (0.2 Å in a flexible network, if its bonds match), and the main spins and their couplings within 15%, in HSE06 or on a mesh if one was run. Spins and tensors are averaged over it, since the supercell and its k-point often have less symmetry than the defect. Where they split like nuclei by more than that, the group found is too low. A shell is the nuclei of one element that lie about as far from the defect's middle and whose principal values match within about 5% of the largest, by symmetry or by chance. Its values are their mean, and its place, neighbours and axis are those of one of them. Only the defect's own atoms, those with the most spin and the most strongly coupled are given, and none that lies nearly as close to the defect's image in the next cell. The values are for one frozen structure, whose spin can be gathered on fewer atoms than ESR finds. A real centre that hops or tunnels between like distortions shows their average, and one on another of the host's sites may differ.", "approximate_point_group": "Cs", "shells": [{"nucleus": "⁹⁵Mo", "count": 1, "role": "the defect's own and the one with the most spin in HSE06", "place_Å": "0.00 0.00 0.00", "neighbours": "6 O at 1.90 to 2.09 Å", "spin_on_each_atom": {"HSE06": 0.817, "DD-PBE0": 0.818, "r²SCAN": 0.808, "PBEsol": 0.762}, "spin_in_its_sphere_in_HSE06": {"s": 0.004, "d": 0.767, "f": 0.001}, "isotropic_a_MHz": {"HSE06": 75.8, "DD-PBE0": 80.8, "r²SCAN": 67.3}, "core's_part_of_a_in_HSE06_MHz": 19.2, "axial_b_MHz": {"HSE06": 35.0, "DD-PBE0": 35.1, "r²SCAN": 31.9, "PBEsol": 33.2}, "principal_values_in_HSE06_MHz": [146, 48.5, 33.0], "axis_of_b_in_HSE06": "0.99 0.00 0.12", "quadrupole_coupling_eQVzz/h_MHz": {"HSE06": -4.17, "DD-PBE0": -4.18, "r²SCAN": -3.85, "PBEsol": -3.7}, "η_in_HSE06": 0.64}, {"nucleus": "⁶⁹Ga", "count": 2, "place_Å": "-0.02 -3.13 0.07", "from_the_nearest_atom_with_the_most_spin_Å": 3.14, "neighbours": "6 O at 1.91 to 2.11 Å", "spin_on_each_atom": {"HSE06": 0.011, "DD-PBE0": 0.011, "r²SCAN": 0.013, "PBEsol": 0.016}, "spin_in_its_sphere_in_HSE06": {"s": 0.007, "p": 0.005, "d": 0.001}, "isotropic_a_MHz": {"HSE06": 128, "DD-PBE0": 125, "r²SCAN": 165, "PBEsol": 208}, "axial_b_MHz": {"HSE06": 3.42, "DD-PBE0": 3.41, "r²SCAN": 3.52, "PBEsol": 3.96}, "principal_values_in_HSE06_MHz": [135, 124, 124], "axis_of_b_in_HSE06": "0.05 0.99 -0.11", "quadrupole_coupling_eQVzz/h_MHz": {"HSE06": 15.9, "DD-PBE0": 16.0, "r²SCAN": 15.3, "PBEsol": 15.1}, "η_in_HSE06": 0.47}, {"nucleus": "⁶⁹Ga", "count": 2, "place_Å": "-0.14 -1.53 -3.00", "from_the_nearest_atom_with_the_most_spin_Å": 3.37, "neighbours": "4 O at 1.81 to 1.89 Å", "spin_on_each_atom": {"HSE06": 0.007, "DD-PBE0": 0.007, "r²SCAN": 0.008, "PBEsol": 0.009}, "spin_in_its_sphere_in_HSE06": {"s": 0.004, "p": 0.005, "d": 0.001}, "isotropic_a_MHz": {"HSE06": 67.3, "DD-PBE0": 65.7, "r²SCAN": 85.9, "PBEsol": 96.3}, "axial_b_MHz": {"HSE06": 3.75, "DD-PBE0": 3.73, "r²SCAN": 3.98, "PBEsol": 4.31}, "principal_values_in_HSE06_MHz": [74.8, 63.7, 63.3], "axis_of_b_in_HSE06": "0.37 0.09 0.92", "quadrupole_coupling_eQVzz/h_MHz": {"HSE06": 26.7, "DD-PBE0": 26.8, "r²SCAN": 25.6, "PBEsol": 25.4}, "η_in_HSE06": 0.12}, {"nucleus": "¹⁷O", "count": 2, "place_Å": "0.27 -1.49 -1.15", "from_the_nearest_atom_with_the_most_spin_Å": 1.91, "neighbours": "2 Ga at 1.89 to 2.07 Å and 1 Mo at 1.91 Å", "spin_on_each_atom": {"HSE06": 0.043, "DD-PBE0": 0.043, "r²SCAN": 0.043, "PBEsol": 0.048}, "spin_in_its_sphere_in_HSE06": {"p": 0.012}, "isotropic_a_MHz": {"HSE06": 2.04, "DD-PBE0": 1.92, "r²SCAN": -3.0, "PBEsol": 2.84}, "core's_part_of_a_in_HSE06_MHz": 2.44, "axial_b_MHz": {"HSE06": -8.41, "DD-PBE0": -8.41, "r²SCAN": -7.95, "PBEsol": -7.69}, "principal_values_in_HSE06_MHz": [-14.8, 13.6, 7.3], "axis_of_b_in_HSE06": "-0.18 -0.49 0.86", "quadrupole_coupling_eQVzz/h_MHz": {"HSE06": -2.06, "DD-PBE0": -2.06, "r²SCAN": -1.95, "PBEsol": -2.03}, "η_in_HSE06": 0.77}, {"nucleus": "⁶⁹Ga", "count": 2, "place_Å": "-1.55 1.53 2.77", "from_the_nearest_atom_with_the_most_spin_Å": 3.52, "neighbours": "4 O at 1.82 to 1.91 Å", "spin_on_each_atom": {"HSE06": 0.001, "DD-PBE0": 0.001, "r²SCAN": 0.001, "PBEsol": 0.001}, "spin_in_its_sphere_in_HSE06": {"p": 0.001}, "isotropic_a_MHz": {"HSE06": 9.01, "DD-PBE0": 8.79, "r²SCAN": 11.3, "PBEsol": 12.5}, "axial_b_MHz": {"HSE06": 0.78, "DD-PBE0": 0.78, "r²SCAN": 0.81, "PBEsol": 0.85}, "principal_values_in_HSE06_MHz": [10.6, 8.28, 8.17], "axis_of_b_in_HSE06": "-0.64 0.38 0.67", "quadrupole_coupling_eQVzz/h_MHz": {"HSE06": 24.1, "DD-PBE0": 24.2, "r²SCAN": 23.1, "PBEsol": 22.8}, "η_in_HSE06": 0.26}, {"nucleus": "¹⁷O", "count": 1, "place_Å": "-1.89 0.00 -0.26", "from_the_nearest_atom_with_the_most_spin_Å": 1.91, "neighbours": "1 Mo at 1.91 Å and 2 Ga at 1.93 Å", "spin_on_each_atom": {"HSE06": -0.012, "DD-PBE0": -0.012, "r²SCAN": -0.014, "PBEsol": -0.009}, "spin_in_its_sphere_in_HSE06": {"s": -0.001, "p": -0.018}, "isotropic_a_MHz": {"HSE06": 3.38, "DD-PBE0": 3.4, "r²SCAN": 3.48, "PBEsol": 2.24}, "core's_part_of_a_in_HSE06_MHz": -3.03, "axial_b_MHz": {"HSE06": 1.98, "DD-PBE0": 1.94, "r²SCAN": 2.04, "PBEsol": 1.81}, "principal_values_in_HSE06_MHz": [7.35, 2.33, 0.47], "axis_of_b_in_HSE06": "0.00 0.00 1.00", "quadrupole_coupling_eQVzz/h_MHz": {"HSE06": 3.81, "DD-PBE0": 3.82, "r²SCAN": 3.63, "PBEsol": 3.54}, "η_in_HSE06": 0.14}, {"nucleus": "¹⁷O", "count": 2, "place_Å": "-0.19 1.52 1.42", "from_the_nearest_atom_with_the_most_spin_Å": 2.09, "neighbours": "3 Ga at 1.91 to 2.11 Å and 1 Mo at 2.09 Å", "spin_on_each_atom": {"HSE06": 0.029, "DD-PBE0": 0.029, "r²SCAN": 0.03, "PBEsol": 0.032}, "spin_in_its_sphere_in_HSE06": {"p": 0.008}, "isotropic_a_MHz": {"HSE06": -0.03, "DD-PBE0": -0.08, "r²SCAN": -3.83, "PBEsol": -0.05}, "core's_part_of_a_in_HSE06_MHz": 1.47, "axial_b_MHz": {"HSE06": -3.45, "DD-PBE0": -3.45, "r²SCAN": -3.37, "PBEsol": -3.41}, "principal_values_in_HSE06_MHz": [-6.94, 3.78, 3.07], "axis_of_b_in_HSE06": "0.05 0.85 -0.53", "quadrupole_coupling_eQVzz/h_MHz": {"HSE06": -2.2, "DD-PBE0": -2.2, "r²SCAN": -2.11, "PBEsol": -2.13}, "η_in_HSE06": 0.28}, {"nucleus": "⁶⁹Ga", "count": 1, "place_Å": "3.32 0.00 -0.65", "from_the_nearest_atom_with_the_most_spin_Å": 3.38, "neighbours": "4 O at 1.81 to 1.94 Å", "spin_on_each_atom": {"HSE06": 0.0, "DD-PBE0": 0.0, "r²SCAN": 0.0, "PBEsol": 0.001}, "isotropic_a_MHz": {"HSE06": 6.05, "DD-PBE0": 5.83, "r²SCAN": 8.22, "PBEsol": 8.46}, "axial_b_MHz": {"HSE06": 0.43, "DD-PBE0": 0.44, "r²SCAN": 0.44, "PBEsol": 0.45}, "principal_values_in_HSE06_MHz": [6.91, 5.67, 5.55], "axis_of_b_in_HSE06": "1.00 0.00 -0.07", "quadrupole_coupling_eQVzz/h_MHz": {"HSE06": 33.4, "DD-PBE0": 33.5, "r²SCAN": 32.0, "PBEsol": 31.4}, "η_in_HSE06": 0.08}], "agreement_between_methods": {"about": "Each is against HSE06. The overlap is 1 − Σ|s − s′|/Σ(|s| + |s′|) over all atoms, and is 1 where their spins are the same. The counts and the mean are over the shells above that have a principal value of 5 MHz or more in HSE06, and the mean is of the changes' sizes, in the principal value whose axis lies nearest to that of HSE06's largest. DD-PBE0 has nearly HSE06's share of exact exchange in this host, so their agreement is little test.", "DD-PBE0": {"overlap_of_the_atoms'_spins": 1.0, "shells_with_the_same_sign_of_a": "8 of 8", "same_strongest_shell": true, "mean_change_in_the_largest_principal_value_percent": 2}, "r²SCAN": {"overlap_of_the_atoms'_spins": 0.98, "shells_with_the_same_sign_of_a": "7 of 8", "same_strongest_shell": false, "mean_change_in_the_largest_principal_value_percent": 25}, "PBEsol": {"overlap_of_the_atoms'_spins": 0.95, "shells_with_the_same_sign_of_a": "8 of 8", "same_strongest_shell": false, "mean_change_in_the_largest_principal_value_percent": 28}}, "host_crystal": {"space_group": "C2/m", "primitive_cell_Å": ["0.0000 3.0398 0.0000", "-1.3888 0.0000 5.6410", "6.1283 -1.5199 0.0022"], "supercell_matrix": [[-2, -2, -1], [-4, 1, 0], [1, -1, -2]], "nearest_image_Å": 12.6}, "run_times": ["a rough start in PBEsol or PBEsol+U, an HSE06 relaxation, and the couplings in HSE06 and then in the three other methods, in VASP (170 atoms): 11,481 s on 32 vCPUs (Intel Xeon)."]}